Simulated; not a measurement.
{"formula": "TaN", "space_group": "Fm-3m", "property": "dilute substitutional solute", "of": {"solute": "Cu"}, "method": {"name": "r²SCAN supercell, relaxed in a fixed cell and corrected for its strain", "program": "dft", "known_error": "In pure non-magnetic metals, plain r²SCAN missed 22 measured heats of solution by 0.13 eV on average and up to 0.5, 32 changes of volume by 0.6 Å³ and up to 3.8, with transition metals' the worst, and 18 bindings with a vacancy by 0.07 eV and up to 0.2, and all three heats at saturation were 0.3 to 0.7 eV too high; no compound was checked."}, "notes": ["One atom of Cu took the place of one of Ta or N in a supercell of 54 atoms that repeats every 9.3 Å, and the atoms were relaxed in the fixed cell. Each of two unlike sites was calculated.", "No site between the atoms was calculated. Each relaxation kept its starting symmetry, so a lower form with less would have been missed. Zero-point motion and the entropy of vibrations are left out.", "The values leave out spin–orbit coupling."], "caution": "Some of these results are doubtful; see the notes after them.", "values": {"replaces": "Ta", "heat_of_solution_from_its_element_eV": 0.52, "chemical_potential_of_the_replaced_atom_for_that_heat_from_its_element_eV": -0.6, "heat_of_solution_at_saturation_eV": 0.52, "change_of_volume_Å3_per_solute_atom": -1.8, "strongest_binding_with_a_neighbouring_vacancy_that_is_not_rare_at_that_chemical_potential_eV": null}, "structure": {"cell": {"a": 4.396}, "sites": [["Ta", "4a", 0, 0, 0], ["N", "4b", 0.5, 0.5, 0.5]], "relaxed_in": "r²SCAN", "starting_structure": "a calculated one from the Materials Project"}, "ground_state": {"method": "r²SCAN", "program": "dft", "energy_above_hull_meV_per_atom": 397, "magnetic_order": "none"}, "notes_on_the_results": {"notes": ["With a vacancy of N at 2.20 Å, a check fails. The crystal itself has a lower form, into which the defect lets it relax. With the atom put back, the supercell of 54 atoms relaxes to 41 meV per atom under the crystal, or 2.20 eV in all. There N has moved furthest, by 0.30 Å, and to within 0.1 Å the space group is I4mm. So any figure below for the binding energy is only as calculated, and doesn't count as a value.", "Its heat of solution on Ta is 0.52 eV, counted from fcc Cu (space group Fm-3m). That is for the growth of the host that favours the solute most, with a chemical potential, counted from the element at 0 K, of −0.60 eV for Ta, in equilibrium with solid Ta₅N₆ from the Materials Project. It would be 2.63 eV on N, in the growth that favours each. None of the compounds of Cu that were calculated would form first in that growth, so the heat at saturation is the same. The higher that is, the less dissolves. The host lies 289 meV per atom above its competing phases, which set the chemical potentials. Its own atoms' are on average that much higher, and one element's may be several times that, which would shift the heats.", "Relaxing moves the nearest atoms: 6 N by under 0.01 Å on average. By the cell's stress and the host's bulk modulus, each atom of Cu would shrink the crystal by 1.8 Å³, or 17% of a mean atom's volume. The Cu has next to no moment.", "Its binding energy with a vacancy of N at 2.20 Å is −1.21 eV, so they repel. There the Cu, which is on Ta, moves 0.45 Å towards the empty site, which is 20% of the way. With other neighbours it is −0.53 eV for Ta at 3.11 Å. Each is counted from the solute and the vacancy in cells of their own, with every cell corrected for its strain. A lone vacancy takes −2.79 eV on N and −2.47 eV on Ta, in the growth for which the heat of solution is given. A kind that takes over 0.3 eV more than the cheapest is rare, and its binding doesn't count.", "With a vacancy of Ta at 3.11 Å, a check fails. The crystal itself has a lower form, into which the defect lets it relax. With the atom put back, the supercell of 54 atoms relaxes to 45 meV per atom under the crystal, or 2.43 eV in all. There Ta has moved furthest, by 0.28 Å, and to within 0.1 Å the space group is Imm2. The electrons or holes that it frees crowd the bands of so small a supercell, which can make its energy far too high. That bears on no value, but does on any figure above for that site or pair.", "The remaining notes are on the crystal's structure and ground state.", "The crystal lies 397 meV per atom above another structure of this formula, a measured one (COD 2106407) in space group P-62m."]}, "run_times": {"this_property": ["Choice of a supercell: 3 s on 16 vCPUs (Intel Xeon).", "r²SCAN single point, 4 runs: from 3 s (2 atoms, 21×21×21 k-mesh) to 43 s (54 atoms, 7×7×7 k-mesh) on 4 vCPUs, summing to 55 s.", "r²SCAN single point, 17 runs: from 12 s (53 atoms, 3×3×3 k-mesh, spin-polarised) to 3.1 min (53 atoms, 7×7×7 k-mesh) on 16 vCPUs (AMD EPYC), summing to 13 min.", "r²SCAN relaxation in a fixed cell, 12 runs (3×3×3 k-mesh): from 11 s (54 atoms, 4 steps) to 68 s (53 atoms, 13 steps) on 16 vCPUs, summing to 5.4 min.", "Together these used 4.9 vCPU-hours.", "Its runs, timed or not, include those on the perfect crystal, but not any shared ones behind its elements' energies and its competing phases."]}}